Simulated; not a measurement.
{"series": "A film of polar (Pca2₁) Hf₀.₅Zr₀.₅O₂ (001), 8 cation planes thick, at the polar bulk's lattice, between two like electrodes, with Hf in place of all the outermost cations at the top face", "what_changes": "both electrodes", "about": "These values are gathered from the members' own records, and the series may have further members that aren't given here. A pair of members is compared in the methods that have both. The methods disagree on it if two put it in opposite orders, each by more than any stated margin, and it's otherwise too close to tell if one is within that margin. Signs are counted likewise. A percentage is null where the mean size is within the margin. Agreement between methods doesn't show that they're right.", "quantities": [{"quantity": "the electron barrier at the top electrode, with the polarisation pointing towards it, with HSE06's band edges, in eV", "methods_and_checks": ["Each is a shorted, periodic stack at 0 K, relaxed in r²SCAN+rVV10 in VASP from one domain, with interfaces that the learned potential PET-MAD proposed. The other methods are single points on that structure. The electrodes are strained onto the film, by amounts and in cells that can differ between members. An alloy is one ordered arrangement. A stack with an electrode of pure Fe, Co or Ni has collinear spin, and any other has no spin, even if it's magnetic. A barrier is the distance from the Fermi level to the film's band edge, extrapolated to its outermost cations along the straight line of the electrostatic potential at its middle's atoms, whose slope is the field. In a polar (001) fluorite that line is fitted with a tail from each face, which falls to 31% a plane, so its field is the one that the middle would have without the faces' distortions. The values with HSE06's edges are r²SCAN+rVV10's, moved by HSE06's shift of the edge in the film's bulk, so for one bulk their changes are r²SCAN+rVV10's own. These ideal interfaces miss our marks against measured ones, which are rough, oxidised and full of defects. Our 52 barriers with HSE06's edges are a mean of 0.6 eV (28%) off, counting three that we couldn't calculate as wholly wrong, and their changes between electrodes 0.47 eV (94%), with 71% of signs right. In GaN the Fermi level always came out too near the valence band, by up to 1.2 eV. In our own tests, HSE06 in the whole stack differed from its edges alone by a mean of 0.15 eV, and by up to 0.7 (25%). An electrode twice as thick moved two stacks' barriers by up to 0.07 eV (3%), and Quantum ESPRESSO matched VASP's PBEsol barriers to a mean of 0.01 eV (under 1%). Faces of nearly the same energy can have very different barriers, and the search can miss a lower one. Between HfO₂, Hf₀.₅Zr₀.₅O₂ and ZrO₂ on one electrode, beyond the usual shift between those films, 30% of the barriers differed by over 0.25 eV (14% of their mean), and the worst by 2.5 eV, which can reverse the change on switching. So such a difference may come from the face that was found, and not from the film or electrode."], "members": [{"member": "Mo(110)", "note": "Its cell has 79 Å², with an electrode strained by up to 3%.", "HSE06's edges on r²SCAN+rVV10's line-up": 1.93}, {"member": "Ti-ended TiN(111)", "note": "Its cell has 79 Å², with an electrode strained by up to 1%. The film is reconstructed at the face that the polarisation points towards, which can move a barrier by several tenths of an eV.", "HSE06's edges on r²SCAN+rVV10's line-up": 1.41}, {"member": "W(110)", "note": "Its cell has 79 Å², with an electrode strained by up to 2%. It has doubts on the k-mesh.", "HSE06's edges on r²SCAN+rVV10's line-up": 2.41}]}, {"quantity": "the electron barrier at the top electrode, with the polarisation pointing towards it, in eV", "methods_and_checks": ["Each is a shorted, periodic stack at 0 K, relaxed in r²SCAN+rVV10 in VASP from one domain, with interfaces that the learned potential PET-MAD proposed. The other methods are single points on that structure. The electrodes are strained onto the film, by amounts and in cells that can differ between members. An alloy is one ordered arrangement. A stack with an electrode of pure Fe, Co or Ni has collinear spin, and any other has no spin, even if it's magnetic. A barrier is the distance from the Fermi level to the film's band edge, extrapolated to its outermost cations along the straight line of the electrostatic potential at its middle's atoms, whose slope is the field. In a polar (001) fluorite that line is fitted with a tail from each face, which falls to 31% a plane, so its field is the one that the middle would have without the faces' distortions. These ideal interfaces miss our marks against measured ones, which are rough, oxidised and full of defects. Our 52 barriers with HSE06's edges are a mean of 0.6 eV (28%) off, counting three that we couldn't calculate as wholly wrong, and their changes between electrodes 0.47 eV (94%), with 71% of signs right. In GaN the Fermi level always came out too near the valence band, by up to 1.2 eV. In our own tests, HSE06 in the whole stack differed from its edges alone by a mean of 0.15 eV, and by up to 0.7 (25%). An electrode twice as thick moved two stacks' barriers by up to 0.07 eV (3%), and Quantum ESPRESSO matched VASP's PBEsol barriers to a mean of 0.01 eV (under 1%). Faces of nearly the same energy can have very different barriers, and the search can miss a lower one. Between HfO₂, Hf₀.₅Zr₀.₅O₂ and ZrO₂ on one electrode, beyond the usual shift between those films, 30% of the barriers differed by over 0.25 eV (14% of their mean), and the worst by 2.5 eV, which can reverse the change on switching. So such a difference may come from the face that was found, and not from the film or electrode."], "members": [{"member": "Mo(110)", "note": "Its cell has 79 Å², with an electrode strained by up to 3%.", "r²SCAN+rVV10": 1.5, "PBEsol": 1.29, "LDA": 1.24, "RPBE": 1.35, "TASK": 1.83}, {"member": "Ti-ended TiN(111)", "note": "Its cell has 79 Å², with an electrode strained by up to 1%. The film is reconstructed at the face that the polarisation points towards, which can move a barrier by several tenths of an eV.", "r²SCAN+rVV10": 0.99, "PBEsol": 0.87, "LDA": 0.85, "RPBE": 0.89, "TASK": 1.19}, {"member": "W(110)", "note": "Its cell has 79 Å², with an electrode strained by up to 2%. It has doubts on the k-mesh.", "r²SCAN+rVV10": 1.99, "PBEsol": 1.69, "LDA": 1.64, "RPBE": 1.76, "TASK": 2.34}], "agreement": {"margin": 0.05, "all methods": {"on_each_member's_sign": {"agree": 3, "disagree": 0}, "on_each_pair's_order": {"agree": 3, "disagree": 0}}, "PBEsol against r²SCAN+rVV10": {"on_each_member's_sign": {"agree": 3, "disagree": 0}, "on_each_pair's_order": {"agree": 3, "disagree": 0}, "mean_difference": -0.21, "mean_absolute_difference_as_percent_of_the_mean_size": 14.1, "mean_absolute_difference_in_changes_between_members_as_percent_of_their_mean_size": 18.0}, "LDA against r²SCAN+rVV10": {"on_each_member's_sign": {"agree": 3, "disagree": 0}, "on_each_pair's_order": {"agree": 3, "disagree": 0}, "mean_difference": -0.25, "mean_absolute_difference_as_percent_of_the_mean_size": 16.7, "mean_absolute_difference_in_changes_between_members_as_percent_of_their_mean_size": 21.0}, "RPBE against r²SCAN+rVV10": {"on_each_member's_sign": {"agree": 3, "disagree": 0}, "on_each_pair's_order": {"agree": 3, "disagree": 0}, "mean_difference": -0.16, "mean_absolute_difference_as_percent_of_the_mean_size": 10.7, "mean_absolute_difference_in_changes_between_members_as_percent_of_their_mean_size": 13.0}, "TASK against r²SCAN+rVV10": {"on_each_member's_sign": {"agree": 3, "disagree": 0}, "on_each_pair's_order": {"agree": 3, "disagree": 0}, "mean_difference": 0.293, "mean_absolute_difference_as_percent_of_the_mean_size": 19.6, "mean_absolute_difference_in_changes_between_members_as_percent_of_their_mean_size": 15.0}}}, {"quantity": "the electron barrier at the top electrode, with the polarisation pointing away from it, with HSE06's band edges, in eV", "methods_and_checks": ["Each is a shorted, periodic stack at 0 K, relaxed in r²SCAN+rVV10 in VASP from one domain, with interfaces that the learned potential PET-MAD proposed. The other methods are single points on that structure. The electrodes are strained onto the film, by amounts and in cells that can differ between members. An alloy is one ordered arrangement. A stack with an electrode of pure Fe, Co or Ni has collinear spin, and any other has no spin, even if it's magnetic. A barrier is the distance from the Fermi level to the film's band edge, extrapolated to its outermost cations along the straight line of the electrostatic potential at its middle's atoms, whose slope is the field. In a polar (001) fluorite that line is fitted with a tail from each face, which falls to 31% a plane, so its field is the one that the middle would have without the faces' distortions. The values with HSE06's edges are r²SCAN+rVV10's, moved by HSE06's shift of the edge in the film's bulk, so for one bulk their changes are r²SCAN+rVV10's own. These ideal interfaces miss our marks against measured ones, which are rough, oxidised and full of defects. Our 52 barriers with HSE06's edges are a mean of 0.6 eV (28%) off, counting three that we couldn't calculate as wholly wrong, and their changes between electrodes 0.47 eV (94%), with 71% of signs right. In GaN the Fermi level always came out too near the valence band, by up to 1.2 eV. In our own tests, HSE06 in the whole stack differed from its edges alone by a mean of 0.15 eV, and by up to 0.7 (25%). An electrode twice as thick moved two stacks' barriers by up to 0.07 eV (3%), and Quantum ESPRESSO matched VASP's PBEsol barriers to a mean of 0.01 eV (under 1%). Faces of nearly the same energy can have very different barriers, and the search can miss a lower one. Between HfO₂, Hf₀.₅Zr₀.₅O₂ and ZrO₂ on one electrode, beyond the usual shift between those films, 30% of the barriers differed by over 0.25 eV (14% of their mean), and the worst by 2.5 eV, which can reverse the change on switching. So such a difference may come from the face that was found, and not from the film or electrode."], "members": [{"member": "Mo(110)", "note": "Its cell has 79 Å², with an electrode strained by up to 3%.", "HSE06's edges on r²SCAN+rVV10's line-up": 1.97}, {"member": "Ti-ended TiN(111)", "note": "Its cell has 79 Å², with an electrode strained by up to 1%. The film is reconstructed at the face that the polarisation points towards, which can move a barrier by several tenths of an eV.", "HSE06's edges on r²SCAN+rVV10's line-up": 1.26}, {"member": "W(110)", "note": "Its cell has 79 Å², with an electrode strained by up to 2%. It has doubts on the k-mesh.", "HSE06's edges on r²SCAN+rVV10's line-up": 1.92}]}, {"quantity": "the electron barrier at the top electrode, with the polarisation pointing away from it, in eV", "methods_and_checks": ["Each is a shorted, periodic stack at 0 K, relaxed in r²SCAN+rVV10 in VASP from one domain, with interfaces that the learned potential PET-MAD proposed. The other methods are single points on that structure. The electrodes are strained onto the film, by amounts and in cells that can differ between members. An alloy is one ordered arrangement. A stack with an electrode of pure Fe, Co or Ni has collinear spin, and any other has no spin, even if it's magnetic. A barrier is the distance from the Fermi level to the film's band edge, extrapolated to its outermost cations along the straight line of the electrostatic potential at its middle's atoms, whose slope is the field. In a polar (001) fluorite that line is fitted with a tail from each face, which falls to 31% a plane, so its field is the one that the middle would have without the faces' distortions. These ideal interfaces miss our marks against measured ones, which are rough, oxidised and full of defects. Our 52 barriers with HSE06's edges are a mean of 0.6 eV (28%) off, counting three that we couldn't calculate as wholly wrong, and their changes between electrodes 0.47 eV (94%), with 71% of signs right. In GaN the Fermi level always came out too near the valence band, by up to 1.2 eV. In our own tests, HSE06 in the whole stack differed from its edges alone by a mean of 0.15 eV, and by up to 0.7 (25%). An electrode twice as thick moved two stacks' barriers by up to 0.07 eV (3%), and Quantum ESPRESSO matched VASP's PBEsol barriers to a mean of 0.01 eV (under 1%). Faces of nearly the same energy can have very different barriers, and the search can miss a lower one. Between HfO₂, Hf₀.₅Zr₀.₅O₂ and ZrO₂ on one electrode, beyond the usual shift between those films, 30% of the barriers differed by over 0.25 eV (14% of their mean), and the worst by 2.5 eV, which can reverse the change on switching. So such a difference may come from the face that was found, and not from the film or electrode."], "members": [{"member": "Mo(110)", "note": "Its cell has 79 Å², with an electrode strained by up to 3%.", "r²SCAN+rVV10": 1.54, "PBEsol": 1.31, "LDA": 1.24, "RPBE": 1.35, "TASK": 1.86}, {"member": "Ti-ended TiN(111)", "note": "Its cell has 79 Å², with an electrode strained by up to 1%. The film is reconstructed at the face that the polarisation points towards, which can move a barrier by several tenths of an eV.", "r²SCAN+rVV10": 0.84, "PBEsol": 0.69, "LDA": 0.67, "RPBE": 0.72, "TASK": 1.03}, {"member": "W(110)", "note": "Its cell has 79 Å², with an electrode strained by up to 2%. It has doubts on the k-mesh.", "r²SCAN+rVV10": 1.5, "PBEsol": 1.23, "LDA": 1.18, "RPBE": 1.3, "TASK": 1.82}], "agreement": {"margin": 0.05, "all methods": {"on_each_member's_sign": {"agree": 3, "disagree": 0}, "on_each_pair's_order": {"agree": 2, "disagree": 0, "too_close_to_tell": 1}}, "PBEsol against r²SCAN+rVV10": {"on_each_member's_sign": {"agree": 3, "disagree": 0}, "on_each_pair's_order": {"agree": 2, "disagree": 0, "too_close_to_tell": 1}, "mean_difference": -0.217, "mean_absolute_difference_as_percent_of_the_mean_size": 16.8, "mean_absolute_difference_in_changes_between_members_as_percent_of_their_mean_size": 17.1}, "LDA against r²SCAN+rVV10": {"on_each_member's_sign": {"agree": 3, "disagree": 0}, "on_each_pair's_order": {"agree": 2, "disagree": 0, "too_close_to_tell": 1}, "mean_difference": -0.263, "mean_absolute_difference_as_percent_of_the_mean_size": 20.4, "mean_absolute_difference_in_changes_between_members_as_percent_of_their_mean_size": 21.4}, "RPBE against r²SCAN+rVV10": {"on_each_member's_sign": {"agree": 3, "disagree": 0}, "on_each_pair's_order": {"agree": 2, "disagree": 0, "too_close_to_tell": 1}, "mean_difference": -0.17, "mean_absolute_difference_as_percent_of_the_mean_size": 13.1, "mean_absolute_difference_in_changes_between_members_as_percent_of_their_mean_size": 11.4}, "TASK against r²SCAN+rVV10": {"on_each_member's_sign": {"agree": 3, "disagree": 0}, "on_each_pair's_order": {"agree": 2, "disagree": 0, "too_close_to_tell": 1}, "mean_difference": 0.277, "mean_absolute_difference_as_percent_of_the_mean_size": 21.4, "mean_absolute_difference_in_changes_between_members_as_percent_of_their_mean_size": 18.6}}}, {"quantity": "the upward polarisation in the film's middle, as a share of the bulk's at the same strain, after relaxing from the upward state", "methods_and_checks": ["Each is a shorted, periodic stack at 0 K, relaxed in r²SCAN+rVV10 in VASP from one domain, with interfaces that the learned potential PET-MAD proposed. The other methods are single points on that structure. The electrodes are strained onto the film, by amounts and in cells that can differ between members. An alloy is one ordered arrangement. A stack with an electrode of pure Fe, Co or Ni has collinear spin, and any other has no spin, even if it's magnetic. The barriers' changes on switching also miss our mark. Eight are a mean of 0.7 eV (130%) from measured ones, which is worse than guessing no change. SrRuO₃'s screening length on BaTiO₃ is 2.1 and 3.4 times two measured ones. An electrode twice as thick moved two stacks' changes by 0.05 eV (14 and 10%). Faces of nearly the same energy can have very different barriers, and the search can miss a lower one. Between HfO₂, Hf₀.₅Zr₀.₅O₂ and ZrO₂ on one electrode, beyond the usual shift between those films, 30% of the barriers differed by over 0.25 eV (14% of their mean), and the worst by 2.5 eV, which can reverse the change on switching. So such a difference may come from the face that was found, and not from the film or electrode."], "members": [{"member": "Mo(110)", "note": "Its cell has 79 Å², with an electrode strained by up to 3%.", "r²SCAN+rVV10": 0.99}, {"member": "Ti-ended TiN(111)", "note": "Its cell has 79 Å², with an electrode strained by up to 1%. The film is reconstructed at the face that the polarisation points towards, which can move a barrier by several tenths of an eV.", "r²SCAN+rVV10": 1.0}, {"member": "W(110)", "note": "Its cell has 79 Å², with an electrode strained by up to 2%. It has doubts on the k-mesh.", "r²SCAN+rVV10": 1.07}]}, {"quantity": "the downward polarisation in the film's middle, as a share of the bulk's at the same strain, after relaxing from the downward state", "methods_and_checks": ["Each is a shorted, periodic stack at 0 K, relaxed in r²SCAN+rVV10 in VASP from one domain, with interfaces that the learned potential PET-MAD proposed. The other methods are single points on that structure. The electrodes are strained onto the film, by amounts and in cells that can differ between members. An alloy is one ordered arrangement. A stack with an electrode of pure Fe, Co or Ni has collinear spin, and any other has no spin, even if it's magnetic. The barriers' changes on switching also miss our mark. Eight are a mean of 0.7 eV (130%) from measured ones, which is worse than guessing no change. SrRuO₃'s screening length on BaTiO₃ is 2.1 and 3.4 times two measured ones. An electrode twice as thick moved two stacks' changes by 0.05 eV (14 and 10%). Faces of nearly the same energy can have very different barriers, and the search can miss a lower one. Between HfO₂, Hf₀.₅Zr₀.₅O₂ and ZrO₂ on one electrode, beyond the usual shift between those films, 30% of the barriers differed by over 0.25 eV (14% of their mean), and the worst by 2.5 eV, which can reverse the change on switching. So such a difference may come from the face that was found, and not from the film or electrode."], "members": [{"member": "Mo(110)", "note": "Its cell has 79 Å², with an electrode strained by up to 3%.", "r²SCAN+rVV10": 1.01}, {"member": "Ti-ended TiN(111)", "note": "Its cell has 79 Å², with an electrode strained by up to 1%. The film is reconstructed at the face that the polarisation points towards, which can move a barrier by several tenths of an eV.", "r²SCAN+rVV10": 0.93}, {"member": "W(110)", "note": "Its cell has 79 Å², with an electrode strained by up to 2%. It has doubts on the k-mesh.", "r²SCAN+rVV10": 1.08}]}, {"quantity": "the top electrode's electron barrier with the polarisation pointing away from it, less that with it pointing towards it, in eV", "methods_and_checks": ["Each is a shorted, periodic stack at 0 K, relaxed in r²SCAN+rVV10 in VASP from one domain, with interfaces that the learned potential PET-MAD proposed. The other methods are single points on that structure. The electrodes are strained onto the film, by amounts and in cells that can differ between members. An alloy is one ordered arrangement. A stack with an electrode of pure Fe, Co or Ni has collinear spin, and any other has no spin, even if it's magnetic. A barrier is the distance from the Fermi level to the film's band edge, extrapolated to its outermost cations along the straight line of the electrostatic potential at its middle's atoms, whose slope is the field. In a polar (001) fluorite that line is fitted with a tail from each face, which falls to 31% a plane, so its field is the one that the middle would have without the faces' distortions. A cubic electrode on a perovskite starts from one registry in both polarities, and otherwise each polarity has its own lowest interfaces. A change in their bonding can outweigh the imperfect screening, and reverse the sign. The barriers' changes on switching also miss our mark. Eight are a mean of 0.7 eV (130%) from measured ones, which is worse than guessing no change. SrRuO₃'s screening length on BaTiO₃ is 2.1 and 3.4 times two measured ones. An electrode twice as thick moved two stacks' changes by 0.05 eV (14 and 10%). Faces of nearly the same energy can have very different barriers, and the search can miss a lower one. Between HfO₂, Hf₀.₅Zr₀.₅O₂ and ZrO₂ on one electrode, beyond the usual shift between those films, 30% of the barriers differed by over 0.25 eV (14% of their mean), and the worst by 2.5 eV, which can reverse the change on switching. So such a difference may come from the face that was found, and not from the film or electrode."], "members": [{"member": "Mo(110)", "note": "Its cell has 79 Å², with an electrode strained by up to 3%.", "r²SCAN+rVV10": 0.04, "PBEsol": 0.02, "LDA": 0.0, "RPBE": 0.0, "TASK": 0.03}, {"member": "Ti-ended TiN(111)", "note": "Its cell has 79 Å², with an electrode strained by up to 1%. The film is reconstructed at the face that the polarisation points towards, which can move a barrier by several tenths of an eV.", "r²SCAN+rVV10": -0.15, "PBEsol": -0.17, "LDA": -0.18, "RPBE": -0.17, "TASK": -0.16}, {"member": "W(110)", "note": "Its cell has 79 Å², with an electrode strained by up to 2%. It has doubts on the k-mesh.", "r²SCAN+rVV10": -0.49, "PBEsol": -0.46, "LDA": -0.46, "RPBE": -0.46, "TASK": -0.52}], "agreement": {"margin": 0.05, "all methods": {"on_each_member's_sign": {"agree": 2, "disagree": 0, "too_close_to_tell": 1}, "on_each_pair's_order": {"agree": 3, "disagree": 0}}, "PBEsol against r²SCAN+rVV10": {"on_each_member's_sign": {"agree": 2, "disagree": 0, "too_close_to_tell": 1}, "on_each_pair's_order": {"agree": 3, "disagree": 0}, "mean_difference": -0.00333, "mean_absolute_difference_as_percent_of_the_mean_size": 10.3, "mean_absolute_difference_in_changes_between_members_as_percent_of_their_mean_size": 9.4}, "LDA against r²SCAN+rVV10": {"on_each_member's_sign": {"agree": 2, "disagree": 0, "too_close_to_tell": 1}, "on_each_pair's_order": {"agree": 3, "disagree": 0}, "mean_difference": -0.0133, "mean_absolute_difference_as_percent_of_the_mean_size": 14.7, "mean_absolute_difference_in_changes_between_members_as_percent_of_their_mean_size": 13.2}, "RPBE against r²SCAN+rVV10": {"on_each_member's_sign": {"agree": 2, "disagree": 0, "too_close_to_tell": 1}, "on_each_pair's_order": {"agree": 3, "disagree": 0}, "mean_difference": -0.01, "mean_absolute_difference_as_percent_of_the_mean_size": 13.2, "mean_absolute_difference_in_changes_between_members_as_percent_of_their_mean_size": 13.2}, "TASK against r²SCAN+rVV10": {"on_each_member's_sign": {"agree": 2, "disagree": 0, "too_close_to_tell": 1}, "on_each_pair's_order": {"agree": 3, "disagree": 0}, "mean_difference": -0.0167, "mean_absolute_difference_as_percent_of_the_mean_size": 7.4, "mean_absolute_difference_in_changes_between_members_as_percent_of_their_mean_size": 3.8}}}, {"quantity": "the top electrode's effective screening length, in Å", "methods_and_checks": ["Each is a shorted, periodic stack at 0 K, relaxed in r²SCAN+rVV10 in VASP from one domain, with interfaces that the learned potential PET-MAD proposed. The other methods are single points on that structure. The electrodes are strained onto the film, by amounts and in cells that can differ between members. An alloy is one ordered arrangement. A stack with an electrode of pure Fe, Co or Ni has collinear spin, and any other has no spin, even if it's magnetic. A barrier is the distance from the Fermi level to the film's band edge, extrapolated to its outermost cations along the straight line of the electrostatic potential at its middle's atoms, whose slope is the field. In a polar (001) fluorite that line is fitted with a tail from each face, which falls to 31% a plane, so its field is the one that the middle would have without the faces' distortions. The effective screening length is ε₀ times the barrier's change on switching, over the displacement field's. A cubic electrode on a perovskite starts from one registry in both polarities, and otherwise each polarity has its own lowest interfaces. A change in their bonding can outweigh the imperfect screening, and reverse the sign. The barriers' changes on switching also miss our mark. Eight are a mean of 0.7 eV (130%) from measured ones, which is worse than guessing no change. SrRuO₃'s screening length on BaTiO₃ is 2.1 and 3.4 times two measured ones. An electrode twice as thick moved two stacks' changes by 0.05 eV (14 and 10%). Faces of nearly the same energy can have very different barriers, and the search can miss a lower one. Between HfO₂, Hf₀.₅Zr₀.₅O₂ and ZrO₂ on one electrode, beyond the usual shift between those films, 30% of the barriers differed by over 0.25 eV (14% of their mean), and the worst by 2.5 eV, which can reverse the change on switching. So such a difference may come from the face that was found, and not from the film or electrode."], "members": [{"member": "Mo(110)", "note": "Its cell has 79 Å², with an electrode strained by up to 3%.", "r²SCAN+rVV10": 0.003}, {"member": "Ti-ended TiN(111)", "note": "Its cell has 79 Å², with an electrode strained by up to 1%. The film is reconstructed at the face that the polarisation points towards, which can move a barrier by several tenths of an eV.", "r²SCAN+rVV10": -0.013}, {"member": "W(110)", "note": "Its cell has 79 Å², with an electrode strained by up to 2%. It has doubts on the k-mesh.", "r²SCAN+rVV10": -0.036}]}, {"quantity": "the built-in voltage, as the top's electron barrier less the bottom's at no displacement field, in V", "methods_and_checks": ["Each is a shorted, periodic stack at 0 K, relaxed in r²SCAN+rVV10 in VASP from one domain, with interfaces that the learned potential PET-MAD proposed. The other methods are single points on that structure. The electrodes are strained onto the film, by amounts and in cells that can differ between members. An alloy is one ordered arrangement. A stack with an electrode of pure Fe, Co or Ni has collinear spin, and any other has no spin, even if it's magnetic. A barrier is the distance from the Fermi level to the film's band edge, extrapolated to its outermost cations along the straight line of the electrostatic potential at its middle's atoms, whose slope is the field. In a polar (001) fluorite that line is fitted with a tail from each face, which falls to 31% a plane, so its field is the one that the middle would have without the faces' distortions. The four built-in voltages that we checked against measurements were a mean of 1.3 V (about 190%) off, and two had the wrong sign. Faces of nearly the same energy can have very different barriers, and the search can miss a lower one. Between HfO₂, Hf₀.₅Zr₀.₅O₂ and ZrO₂ on one electrode, beyond the usual shift between those films, 30% of the barriers differed by over 0.25 eV (14% of their mean), and the worst by 2.5 eV, which can reverse the change on switching. So such a difference may come from the face that was found, and not from the film or electrode."], "members": [{"member": "Mo(110)", "note": "Its cell has 79 Å², with an electrode strained by up to 3%.", "r²SCAN+rVV10": -0.06, "PBEsol": -0.06, "LDA": -0.06, "RPBE": -0.07, "TASK": -0.06}, {"member": "Ti-ended TiN(111)", "note": "Its cell has 79 Å², with an electrode strained by up to 1%. The film is reconstructed at the face that the polarisation points towards, which can move a barrier by several tenths of an eV.", "r²SCAN+rVV10": 0.27, "PBEsol": 0.25, "LDA": 0.25, "RPBE": 0.25, "TASK": 0.3}, {"member": "W(110)", "note": "Its cell has 79 Å², with an electrode strained by up to 2%. It has doubts on the k-mesh.", "r²SCAN+rVV10": -0.05, "PBEsol": -0.06, "LDA": -0.05, "RPBE": -0.06, "TASK": -0.05}], "agreement": {"margin": 0.05, "all methods": {"on_each_member's_sign": {"agree": 2, "disagree": 0, "too_close_to_tell": 1}, "on_each_pair's_order": {"agree": 2, "disagree": 0, "too_close_to_tell": 1}}, "PBEsol against r²SCAN+rVV10": {"on_each_member's_sign": {"agree": 2, "disagree": 0, "too_close_to_tell": 1}, "on_each_pair's_order": {"agree": 2, "disagree": 0, "too_close_to_tell": 1}, "mean_difference": -0.01, "mean_absolute_difference_as_percent_of_the_mean_size": 7.9, "mean_absolute_difference_in_changes_between_members_as_percent_of_their_mean_size": 6.1}, "LDA against r²SCAN+rVV10": {"on_each_member's_sign": {"agree": 2, "disagree": 0, "too_close_to_tell": 1}, "on_each_pair's_order": {"agree": 2, "disagree": 0, "too_close_to_tell": 1}, "mean_difference": -0.00667, "mean_absolute_difference_as_percent_of_the_mean_size": 5.3, "mean_absolute_difference_in_changes_between_members_as_percent_of_their_mean_size": 6.1}, "RPBE against r²SCAN+rVV10": {"on_each_member's_sign": {"agree": 2, "disagree": 0, "too_close_to_tell": 1}, "on_each_pair's_order": {"agree": 2, "disagree": 0, "too_close_to_tell": 1}, "mean_difference": -0.0133, "mean_absolute_difference_as_percent_of_the_mean_size": 10.5, "mean_absolute_difference_in_changes_between_members_as_percent_of_their_mean_size": 3.0}, "TASK against r²SCAN+rVV10": {"on_each_member's_sign": {"agree": 2, "disagree": 0, "too_close_to_tell": 1}, "on_each_pair's_order": {"agree": 2, "disagree": 0, "too_close_to_tell": 1}, "mean_difference": 0.01, "mean_absolute_difference_as_percent_of_the_mean_size": 7.9, "mean_absolute_difference_in_changes_between_members_as_percent_of_their_mean_size": 9.1}}}, {"quantity": "the energy polarised upwards less downwards, in J/m²", "methods_and_checks": ["Each is a shorted, periodic stack at 0 K, relaxed in r²SCAN+rVV10 in VASP from one domain, with interfaces that the learned potential PET-MAD proposed. The other methods are single points on that structure. The electrodes are strained onto the film, by amounts and in cells that can differ between members. An alloy is one ordered arrangement. A stack with an electrode of pure Fe, Co or Ni has collinear spin, and any other has no spin, even if it's magnetic. These energies have no measured values to be checked against. Faces of nearly the same energy can have very different barriers, and the search can miss a lower one. Between HfO₂, Hf₀.₅Zr₀.₅O₂ and ZrO₂ on one electrode, beyond the usual shift between those films, 30% of the barriers differed by over 0.25 eV (14% of their mean), and the worst by 2.5 eV, which can reverse the change on switching. So such a difference may come from the face that was found, and not from the film or electrode."], "members": [{"member": "Mo(110)", "note": "Its cell has 79 Å², with an electrode strained by up to 3%.", "r²SCAN+rVV10": -0.02, "PBEsol": 0.0, "LDA": -0.01, "RPBE": 0.01}, {"member": "Ti-ended TiN(111)", "note": "Its cell has 79 Å², with an electrode strained by up to 1%. The film is reconstructed at the face that the polarisation points towards, which can move a barrier by several tenths of an eV.", "r²SCAN+rVV10": 0.13, "PBEsol": 0.2, "LDA": 0.29, "RPBE": 0.02}, {"member": "W(110)", "note": "Its cell has 79 Å², with an electrode strained by up to 2%. It has doubts on the k-mesh.", "r²SCAN+rVV10": 0.02, "PBEsol": 0.02, "LDA": 0.02, "RPBE": 0.03}], "agreement": {"margin": 0.03, "all methods": {"on_each_member's_sign": {"agree": 0, "disagree": 0, "too_close_to_tell": 3}, "on_each_pair's_order": {"agree": 0, "disagree": 0, "too_close_to_tell": 3}}, "PBEsol against r²SCAN+rVV10": {"on_each_member's_sign": {"agree": 1, "disagree": 0, "too_close_to_tell": 2}, "on_each_pair's_order": {"agree": 2, "disagree": 0, "too_close_to_tell": 1}, "mean_difference": 0.03, "mean_absolute_difference_as_percent_of_the_mean_size": 52.9, "mean_absolute_difference_in_changes_between_members_as_percent_of_their_mean_size": 46.7}, "LDA against r²SCAN+rVV10": {"on_each_member's_sign": {"agree": 1, "disagree": 0, "too_close_to_tell": 2}, "on_each_pair's_order": {"agree": 2, "disagree": 0, "too_close_to_tell": 1}, "mean_difference": 0.0567, "mean_absolute_difference_as_percent_of_the_mean_size": 100.0, "mean_absolute_difference_in_changes_between_members_as_percent_of_their_mean_size": 106.7}, "RPBE against r²SCAN+rVV10": {"on_each_member's_sign": {"agree": 0, "disagree": 0, "too_close_to_tell": 3}, "on_each_pair's_order": {"agree": 0, "disagree": 0, "too_close_to_tell": 3}, "mean_difference": -0.0233, "mean_absolute_difference_as_percent_of_the_mean_size": 88.2, "mean_absolute_difference_in_changes_between_members_as_percent_of_their_mean_size": 93.3}}}]}